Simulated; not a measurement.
{"formula": "MgRh6Ge3P", "space_group": "P-6m2", "property": "relaxed structure and formation energy", "method": {"name": "r²SCAN", "program": "dft", "known_error": "On alloys and other crystals with few anions or none in our tests, it missed measured formation enthalpies by 0.05 eV per atom and volumes by 1.5% on average. Its competing phases and elements may have used any of our builds. Put on one zero, their energies agreed within 0.13 meV per atom in nine of ten, but about one magnetic run in fifty ended in another state."}, "notes": ["A learned potential took the relaxation's first steps, and DFT finished it. No distortion of lower symmetry was looked for, except any that an order of spins or orbitals brings, so the crystal may be unstable against one.", "The hull is built from a list of measured and predicted phases of these elements, in the same method. Most of those were relaxed by a learned potential and then loosely by DFT, which in a few left the potential's cell as it was.", "In our tests the cohesive energies of 22 transition metals missed by 0.4 eV per atom on average, and a compound carries its elements' errors in proportion.", "The states at the Fermi level are averaged over about 0.1 eV.", "A label such as Rh1 counts that element's sites, in the structure's order.", "Our list of phases has no other structure of this formula, so none was compared."], "values": {"formation_energy_eV_per_atom": -0.639, "energy_above_hull_meV_per_atom": 26, "cohesive_energy_eV_per_atom": 5.13, "band_gap_eV": 0.0, "states_at_fermi_level_per_eV_per_atom": 0.38, "unenhanced_sommerfeld_coefficient_mJ_per_K2_per_mol_of_atoms": 0.89, "density_g_per_cm3": 9.15, "volume_Å3_per_atom": 14.69, "magnetic_order": "none", "dimensions_of_bonding": 3, "is_polar": false, "nearest_neighbours_Å": {"Rh–Ge": 2.43, "Rh–P": 2.43, "Mg–Ge": 3.01}, "neighbours": {"Mg": "6 Ge at 3.01 Å and 6 Rh at 3.09 Å", "Rh1": "1 P at 2.43 Å, 4 Ge at 2.51 Å and 6 Rh (4 at 2.83 and 2 at 2.91 Å)", "Rh2": "2 Ge at 2.43 Å, 2 P at 2.46 Å, 6 Rh at 2.83 Å and 2 Mg at 3.09 Å", "Ge": "6 Rh (2 at 2.43 and 4 at 2.51 Å), 2 Ge at 3.00 Å and 2 Mg at 3.01 Å", "P": "9 Rh (3 at 2.43 and 6 at 2.46 Å) [PRh₉ tricapped trigonal prism]"}, "shortest_distances_of_other_pairs_Å": {"Mg–Mg": 3.68}, "lowest_mixture_of_other_formulas": [{"formula": "RhGe", "space_group": "Pnma", "share_of_atoms": 0.364, "formation_energy_eV_per_atom": -0.558, "structure_is_from": "the Materials Project"}, {"formula": "MgRh2Ge", "space_group": "Fm-3m", "share_of_atoms": 0.364, "formation_energy_eV_per_atom": -0.639, "structure_is_from": "the Materials Project"}, {"formula": "Rh2P", "space_group": "Fm-3m", "share_of_atoms": 0.273, "formation_energy_eV_per_atom": -0.844, "structure_is_from": "the Materials Project"}], "energy_above_that_mixture_meV_per_atom": 26}, "structure": {"cell": {"a": 7.12, "c": 3.681}, "sites": [["Mg", "1a", 0, 0, 0], ["Rh", "3j", 0.5303, 0.4697, 0], ["Rh", "3k", 0.201, 0.799, 0.5], ["Ge", "3k", 0.8073, 0.1927, 0.5], ["P", "1c", "1/3", "2/3", 0]], "relaxed_in": "r²SCAN", "before_relaxation": {"source": "a calculated one, made by putting other elements into a structure from the Materials Project or the Crystallography Open Database and relaxing it with the learned potential PET-OMat", "space_group": "P-6m2", "cell": {"a": 7.162, "c": 3.737}, "sites": [["Mg", "1a", 0, 0, 0], ["Rh", "3j", 0.5285, 0.4715, 0], ["Rh", "3k", 0.2006, 0.7994, 0.5], ["Ge", "3k", 0.8057, 0.1943, 0.5], ["P", "1c", "1/3", "2/3", 0]]}}, "notes_on_the_results": {"notes": ["The formation energy is relative to hcp Mg, fcc Rh, diamond Ge and black P (measured enthalpies usually start from red P or else from white P, which lies higher).", "No lower state came from starting with parallel spins."]}, "run_times": {"relaxation_and_ground_state": ["The learned potential PET-MAD, first guess at the structure, which DFT may not use (11 atoms): 9 s on 4 vCPUs (Intel Xeon).", "r²SCAN single point, 5 runs (11 atoms): from 12 s (250 k-points, light settings) to 23 s (686 k-points) on 4 vCPUs (AMD EPYC), summing to 95 s.", "r²SCAN relaxation (11 atoms, 270 k-points, 6 steps): 26 s on 4 vCPUs (AMD EPYC).", "r²SCAN single point with band energies (11 atoms, 396 k-points, bands at 132 k-points): 11 s on 16 vCPUs (AMD EPYC).", "Together these used 12 vCPU-minutes."]}}